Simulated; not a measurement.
{"formula": "Na2ZnSnO4", "space_group": "P2/m", "property": "relaxed structure and formation energy", "method": {"name": "r²SCAN", "program": "dft", "known_error": "On oxides and halides in our tests, it missed measured formation enthalpies by 0.07 eV per atom and volumes by 1% on average. Its competing phases and elements may have used any of our builds. Put on one zero, their energies agreed within 0.13 meV per atom in nine of ten, but about one magnetic run in fifty ended in another state."}, "notes": ["A learned potential took the relaxation's first steps, and DFT finished it. No distortion of lower symmetry was looked for, except any that an order of spins or orbitals brings, so the crystal may be unstable against one.", "The values with spin–orbit coupling rest on a further run, with no atom moved. All the others leave it out.", "The hull is built from a list of measured and predicted phases of these elements, in the same method. Most of those were relaxed by a learned potential and then loosely by DFT, which in a few left the potential's cell as it was.", "A label such as Na1 counts that element's sites, in the structure's order.", "The formation energy is relative to bcc Na, hcp Zn, grey Sn and O₂ molecules.", "Our list of phases has no other structure of this formula, so none was compared.", "The gap of an oxide of Zn, Cd, In or tetravalent Sn in r²SCAN is often half the real one."], "structure": {"cell": {"a": 5.413, "b": 3.136, "c": 5.677, "beta": 108.72}, "sites": [["Na", "1a", 0, 0, 0], ["Na", "1e", 0.5, 0.5, 0], ["Zn", "1f", 0, 0.5, 0.5], ["Sn", "1g", 0.5, 0, 0.5], ["O", "2m", 0.2464, 0, 0.7017], ["O", "2n", 0.2732, 0.5, 0.286]], "relaxed_in": "r²SCAN", "before_relaxation": {"source": "a calculated one, made by putting other elements into a structure from the Materials Project or the Crystallography Open Database and relaxing it with the learned potential PET-OMat", "space_group": "P2/m", "cell": {"a": 5.51, "b": 3.182, "c": 5.799, "beta": 109.42}, "sites": [["Na", "1a", 0, 0, 0], ["Na", "1e", 0.5, 0.5, 0], ["Zn", "1f", 0, 0.5, 0.5], ["Sn", "1g", 0.5, 0, 0.5], ["O", "2m", 0.2485, 0, 0.6996], ["O", "2n", 0.2722, 0.5, 0.2843]]}}, "values": {"formation_energy_eV_per_atom": -1.82, "energy_above_hull_meV_per_atom": 32, "cohesive_energy_eV_per_atom": 4.1, "band_gap_eV": 2.26, "gap_is_direct": false, "least_direct_gap_eV": 2.28, "density_g_per_cm3": 5.35, "volume_Å3_per_atom": 11.41, "magnetic_order": "none", "formation_energy_with_spin_orbit_eV_per_atom": -1.817, "band_gap_with_spin_orbit_eV": 2.27, "least_direct_gap_with_spin_orbit_eV": 2.29, "dimensions_of_bonding": 3, "is_polar": false, "nearest_neighbours_Å": {"Sn–O": 2.05, "Zn–O": 2.14, "Na–O": 2.33}, "neighbours": {"Na1": "6 O (4 at 2.40 and 2 at 2.47 Å) [NaO₆ octahedron, angles 82 to 98°]", "Na2": "6 O (2 at 2.33 and 4 at 2.39 Å) [NaO₆ octahedron, angles 79 to 101°]", "Zn": "6 O (4 at 2.14 and 2 at 2.19 Å) [ZnO₆ octahedron, angles 83 to 97°]", "Sn": "6 O (2 at 2.05 and 4 at 2.12 Å) [SnO₆ octahedron, angles 84 to 96°]", "O1": "1 Sn at 2.05 Å, 2 Zn at 2.14 Å and 3 Na (2 at 2.39 and 1 at 2.47 Å)", "O2": "2 Sn at 2.12 Å, 1 Zn at 2.19 Å and 3 Na (1 at 2.33 and 2 at 2.40 Å)"}, "shortest_distances_of_other_pairs_Å": {"Na–Na": 3.13, "Zn–Sn": 3.13, "Zn–Zn": 3.14, "Sn–Sn": 3.14, "Na–Zn": 3.23, "Na–Sn": 3.23}, "lowest_mixture_of_other_formulas": [{"formula": "Na2SnO3", "space_group": "C2/m", "share_of_atoms": 0.75, "formation_energy_eV_per_atom": -1.925, "structure_is_from": "the Materials Project"}, {"formula": "ZnO", "space_group": "P6_3mc", "share_of_atoms": 0.25, "formation_energy_eV_per_atom": -1.636, "structure_is_from": "the Materials Project"}], "energy_above_that_mixture_meV_per_atom": 32}, "notes_on_the_results": {"notes": ["Through its 6 O, Na1 shares edges with 6 Na, 4 Zn and 2 Sn, and corners with 6 Sn. Through its 6 O, Na2 shares edges with 6 Na, 2 Zn and 4 Sn, and corners with 6 Zn. Through its 6 O, Zn shares edges with 6 Na, 2 Zn and 4 Sn, and corners with 6 Na. Through its 6 O, Sn shares edges with 6 Na, 4 Zn and 2 Sn, and corners with 6 Na.", "No moments survive from a start with parallel spins.", "The band gap is indirect, from the zone-boundary point k = (0, 0, 0.5) to Γ. The least direct gap lies at Γ. Here k is in the reciprocal axes of the conventional cell."]}, "run_times": {"relaxation_and_ground_state": ["The learned potential PET-MAD, first guess at the structure, which DFT may not use (8 atoms): 13 s on 4 vCPUs (AMD EPYC).", "r²SCAN single point, 3 runs (8 atoms): from 4 s (60 k-points) to 8 s (96 k-points, spin-polarised) on 4 vCPUs, summing to 19 s.", "r²SCAN relaxation (8 atoms, 96 k-points, 5 steps): 8 s on 4 vCPUs (AMD EPYC 9R45).", "r²SCAN single point with band energies, 2 runs (8 atoms, 96 k-points): 6 s (bands at 10 k-points) and 10 s (bands at 193 k-points) on 4 vCPUs.", "r²SCAN+SOC single point with band energies (8 atoms, 60 k-points, bands at 14 k-points): 19 s on 4 vCPUs (Intel Xeon Platinum 8259CL).", "Together these used 5.0 vCPU-minutes."]}}